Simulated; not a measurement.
{"formula": "VPt3", "space_group": "Pm-3m", "property": "surface energy and work function", "of": {"face": "(1 1 0)", "termination": "half a plane of VPt, with 2 Pt at 1.38 Å beneath it as cut"}, "method": {"name": "r²SCAN on a slab", "program": "dft", "known_error": "In our r²SCAN tests on four faces of Fe and Ni, work functions were 0.25 to 1.0 eV too low, and Fe's mean surface energy matched measurement; other magnets' are untested."}, "notes": ["The slab was started in the crystal's magnetic order, and no other was tried at the face.", "The surface stress is rough: in our test on one face of a metal, it went from 0.8 to 1.9 N/m with the mesh and the thickness.", "The moments are sizes, for each element's outermost atoms, however deep those lie. Each is within a sphere whose radius is about 0.4 of its atom's shortest bond, so a change in that bond at the face changes the value by that alone.", "The cut leaves half of one plane on each side, and a face that ends in a whole plane can have very different values.", "The cut breaks 27.9 Pt–Pt (2.76 Å) and 27.9 V–Pt (2.76 Å) bonds per nm², for the two new faces together.", "The slab is bare and stoichiometric. A learned potential (PET-OMat) chose its cut and starting positions, from which r²SCAN relaxed it. A reconstruction may have been missed, and no other thickness was tried.", "The values leave out spin–orbit coupling.", "The remaining notes are on the crystal's structure and ground state.", "r²SCAN can give a metal moments that are too large, or that the real one lacks, and can choose the wrong order."], "values": {"surface_energy_J_per_m2": 2.32, "work_function_eV": 4.76, "tensile_surface_stress_averaged_over_directions_N_per_m": 3.2, "outer_atoms_move_out_from_slab_middle_A": {"V": -0.21, "Pt": -0.15}, "moment_within_spheres_of_topmost_atoms_μB": {"V": 1.95}, "their_moment_within_spheres_in_the_crystal_μB": {"V": 1.69}}, "structure": {"cell": {"a": 3.899}, "sites": [["V", "1a", 0, 0, 0], ["Pt", "3c", 0, 0.5, 0.5]], "relaxed_in": "r²SCAN", "starting_structure": "a measured one from the Crystallography Open Database", "slab": {"atoms": 32, "thickness_A": 11.0, "surface_cell": {"a": 5.51, "b": 7.8, "gamma": 90.0}}}, "ground_state": {"method": "r²SCAN", "program": "dft", "energy_above_hull_meV_per_atom": 0, "magnetic_order": "ferromagnetic"}, "notes_on_the_results": {"notes": ["Another cut of this face gives 2.31 J/m², as the mean of its two sides."]}, "run_times": {"this_property": ["The learned potential PET-OMat, first guess at the structure, which DFT may not use (4 atoms): 7 s on 4 vCPUs (Intel Xeon).", "The learned potential PET-OMat, screening and relaxations of candidate slabs, 3 runs (at most 96 atoms): from 23 s (1 face) to 53 s (8 faces) on 16 vCPUs, summing to 1.7 min.", "r²SCAN relaxation in a fixed cell, 5 runs (spin-polarised, cell with vacuum): from 2.2 min (12 atoms, 100 k-points, 4 steps) to 14 min (32 atoms, 35 k-points, 5 steps) on 16 vCPUs (AMD EPYC), summing to 29 min.", "r²SCAN single point, 7 runs (spin-polarised): from 57 s (8 atoms, 1,700 k-points) to 6.3 min (32 atoms, 70 k-points, cell with vacuum) on 16 vCPUs (AMD EPYC), summing to 20 min.", "r²SCAN single point, 3 runs (4 atoms, spin-polarised): from 40 s (3,332 k-points) to 2.2 min (3,360 k-points) on 4 vCPUs (AMD EPYC), summing to 4.7 min.", "Together these used 14 vCPU-hours.", "These runs were for 5 cuts of its faces together."]}}